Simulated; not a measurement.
{"formula": "Ga2CrMoO6", "space_group": "C2/c", "property": "effective masses", "method": {"name": "r²SCAN+U without spin–orbit coupling or phonons, as the bare bands' conductivity masses, averaged over each edge's carriers at 300 K", "program": "The DFT code and BoltzTraP2 26.3.1"}, "notes": ["A carrier's mass is the harmonic mean over directions.", "The distance to the next band is the least at one k-point, among the states within 0.1 eV of the edge.", "The masses are averaged over magnetic domains.", "The moments are held in their order, which a real crystal may have lost at 300 K. Another order, even of nearly the same energy, can halve or double a heavy mass.", "These masses can depend strongly on the U, and with the same U two codes differed by a quarter in one of our tests. Real carriers in such a crystal may hop as small polarons, which are left out.", "The remaining notes are on the crystal's structure and ground state.", "The gap in r²SCAN+U may be too narrow, but a U on Mo or W can also open a gap in a crystal that is really a metal.", "r²SCAN+U can choose the wrong magnetic order, or give one to a crystal that really has none."], "caution": "Some of these results are doubtful; see the notes after them.", "values": {"electron_mass_mₑ": 7.8, "electron_masses_by_direction_mₑ": {"at 7° from a": 5.9, "along b": 6.9, "at 7° from the normal to the ab plane": 14}, "electron_density_of_states_mass_mₑ": 8.8, "effective_density_of_conduction_states_at_300_K_per_cm3": 6.5e+20, "distance_to_the_next_conduction_band_of_its_spin_eV": 0.05, "hole_mass_mₑ": 9.0, "hole_masses_by_direction_mₑ": {"at 4° from c": 5.3, "at 4° from the normal to the bc plane": 13, "along b": 14}, "hole_density_of_states_mass_mₑ": 9.6, "effective_density_of_valence_states_at_300_K_per_cm3": 7.5e+20, "distance_to_the_next_valence_band_of_its_spin_eV": 0.0}, "structure": {"cell": {"a": 9.673, "b": 8.916, "c": 5.314, "beta": 100.68}, "sites": [["Ga", "8f", 0.1916, 0.0929, 0.3077], ["Cr", "4e", 0, 0.4093, 0.25], ["Mo", "4e", 0, 0.7653, 0.25], ["O", "8f", 0.1107, 0.4183, 0.6134], ["O", "8f", 0.1153, 0.2564, 0.1286], ["O", "8f", 0.1338, 0.0755, 0.6168]], "relaxed_in": "r²SCAN+U (U = 1 eV on Cr and 2.7 eV on Mo)", "starting_structure": "a calculated one from the Alexandria database"}, "ground_state": {"method": "r²SCAN+U", "program": "dft", "energy_above_hull_meV_per_atom": 7, "magnetic_order": "antiferromagnetic"}, "notes_on_the_results": {"notes": ["The magnetic cell is twice as large as the crystal's primitive cell. That folds the bands, so the next band can be the same one, brought from another wavevector."], "on_the_method": {"known_error": "We have no test on magnets or on bands as narrow as its electrons' and holes', whose masses depend strongly on the functional and the U, and whose real carriers often hop as small polarons."}}, "run_times": {"this_property": ["r²SCAN+U single point with band energies, 6 runs (40 atoms, 112 k-points, spin-polarised): from 65 s (bands at 2 k-points) to 4.1 min (bands at 320 k-points) on 16 vCPUs (AMD EPYC), summing to 16 min.", "BoltzTraP2, band interpolation and Boltzmann transport (40 atoms, 18 bands, 384 irreducible k-points): 12 s on 4 vCPUs (AMD EPYC).", "Together these used 4.2 vCPU-hours."]}}